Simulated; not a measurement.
{"formula": "CmBr2F", "space_group": "R3m", "property": "refractive index and optical absorption", "method": {"name": "r²SCAN+rVV10 by independent particles, moved to HSE06's gap, without excitons, local fields, phonons or spin–orbit coupling", "program": "dft", "known_error": "We have no test on magnets, and in our tests on 54 other crystals with direct gaps over 1.2 eV, it missed the refractive index measured below the gap by 3% on average."}, "notes": ["In a magnet one shift for all transitions is crude, and those within an ion's own shell, which colour many such crystals, are missing. Local fields would lower the index and the absorption most for light polarised perpendicular to its layers. In our tests on four layered semiconductors, that index less the one within the layers was 0.2 to 0.6 too high, so a large birefringence may be half the real one, and a small one many times too small or of the wrong sign. If p, d or f levels of Cm form a band edge, spin–orbit coupling mixes them, which can brighten a weak or forbidden transition, though not one that parity forbids, and can shrink the spread between polarisations. r²SCAN+rVV10 misplaces the f levels of Cm, so the transitions from or to them are unreliable.", "Spin–orbit coupling, which is left out, narrows the band gap by an estimated 0.41 eV, and may move the onsets by as much.", "The onsets share the error of HSE06's gap. We have no test on such magnets, and in our tests on four magnetic dioxides of actinides HSE06 missed the measured gap by 0.3 eV on average.", "Coordinates of k are in the reciprocal axes of the conventional cell.", "The remaining notes are on the crystal's structure and ground state.", "Nearly all the compounds of Cm from which the hull is built are copies of like elements' compounds, so a missing competing phase is likelier than usual.", "The gap of a halide in r²SCAN+rVV10 is typically 25 to 35% too narrow, by our tests.", "With spin–orbit coupling a gap in r²SCAN+rVV10 is usually too narrow, so it needn't be nearer the real one than the gap without.", "r²SCAN+rVV10 can choose the wrong magnetic order, or give one to a crystal that really has none."], "caution": "The crystal's structure or ground state is in some doubt; see the notes after the results.", "values": {"refractive_index_at_long_wavelengths": 1.93, "electronic_permittivity": 3.72, "refractive_index_at_589_nm": 1.97, "refractive_index_at_589_nm_by_polarisation": {"across c": 1.97, "along c": 1.96}, "birefringence_at_long_wavelengths": 0.015, "birefringence_at_589_nm": 0.017, "abbe_number": 34, "onset_of_direct_absorption_at_1_per_μm_eV": 4.93, "onset_above_band_gap_eV": 0.21, "onset_of_direct_absorption_at_10_per_μm_eV": 5.14, "direct_absorption_at_589_nm_per_μm": 0, "efficiency_of_an_ideal_solar_cell_0.5_μm_thick_by_direct_absorption_percent": 0.0}, "structure": {"cell": {"a": 4.087, "c": 20.923}, "sites": [["Cm", "3a", 0, 0, 0], ["Br", "3a", 0, 0, 0.2409], ["Br", "3a", 0, 0, 0.4258], ["F", "3a", 0, 0, 0.6666]], "relaxed_in": "r²SCAN+rVV10", "starting_structure": "a guess, made by putting other elements into another crystal's structure, with its cell estimated from like compounds, by learned potentials and a fit to DFT's volumes"}, "ground_state": {"method": "r²SCAN+rVV10", "program": "dft", "energy_above_hull_meV_per_atom": 0, "magnetic_order": "ferromagnetic", "kind_of_order_is_decided_in_this_method": false}, "notes_on_the_results": {"notes": ["Every transition is moved up by 1.08 eV, which makes the least direct gap 4.85 eV, as in HSE06. The band gap in HSE06 is 4.72 eV, and without phonons nothing is absorbed between the two.", "The transition across r²SCAN+rVV10's least direct gap, at a point near k = (0.07, 0.01, 0), is weak: its Kane energy 2|p|²/m is 0.11 eV, as a mean over polarisations (0.00 across c and 0.33 along c). The first transition at that point whose mean Kane energy is 1 eV or more lies 0.87 eV higher.", "Some polarisation reaches 1 per μm at 4.86 eV, and at 4.96 eV all of them do, a spread of 0.10 eV. By axis, it is first reached at 4.96 eV across c and 4.86 eV along c.", "Up to 12 eV, the mean ε₂, smoothed by 0.1 eV, has peaks of 1.6 at 5.4 eV, 6.3 at 8.0 eV and 7.0 at 9.2 eV.", "The remaining notes are on the crystal's structure and ground state.", "The crystal's relaxation began in space group Cm with 4 atoms in the primitive cell, and ended within 0.03 Å of the higher symmetry of space group R3m.", "The magnetic order is undecided, since the lowest states are too close to rank with confidence.", "The gap depends on the order: in r²SCAN+rVV10 and on the same k-points, another state, with opposed spins and no net moment, has a gap that is 0.14 eV wider."]}, "run_times": {"this_property": ["HSE06 single point with band energies (4 atoms, 64 k-points, bands at 4 k-points, spin-polarised): 35 s on 16 vCPUs (AMD EPYC).", "r²SCAN+rVV10 single point with independent-particle optics, 2 runs (4 atoms, 512 k-points, spin-polarised): 40 s (1 k-point for the optics, 22 empty bands) and 73 s (32 empty bands, k·p interpolation between the k-points) on 16 vCPUs.", "Together these used 39 vCPU-minutes."]}}